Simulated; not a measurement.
{"material": "amorphous Hf₄₆Si₃₉La₁₅ oxide", "nominal_atomic_percent": {"Hf": 15.73, "La": 5.13, "O": 65.81, "Si": 13.33}, "how_its_cells_were_made": "The learned potential PET-MAD-S 1.6 cooled 6 melts of about 100 atoms (starting temperature 4100 to 4500 K) at 91 to 99 K/ps, with its pressure corrected to DFT's, to 45% of their starting temperature, and then to 300 K in a few ps. VASP, in r²SCAN+rVV10 without spin, then relaxed each glass's atoms and volume at 0 K. Springs kept the hot anions from pairing. So fast a quench leaves more disorder than a real glass has, and the composition may really crystallise or unmix.", "cells": 6, "density": {"method": "The volume that VASP's r²SCAN+rVV10 gave after the learned potential's quench.", "known_error": "It was 4% from the measured density (root mean square) in 45 oxide glasses and dense films.", "g_per_cm3": 6.02}, "thermal_conductivity": {"method": "Calculated by the harmonic theory of Allen and Feldman, in r²SCAN+rVV10 without spin, by our plane-wave PAW DFT code. That relaxed each cell's atoms again at its volume, to 0.003 eV/Å, and found its force constants by perturbation theory, at 500 eV and Γ. They were interpolated to 4×4×4 wavevectors, with the long-ranged forces of the Born charges. A mode's diffusivity sums its couplings to the others by the heat flux, and we gave that sum's delta function a Gaussian's standard deviation of 1.2 to 1.3 meV, which is four spacings of the lower half of the modes. The modes have Bose–Einstein statistics, and the structure is frozen at every temperature. Anharmonicity, the long free paths of sound waves, any electrons' heat and a film's interfaces are left out.", "known_error": "It usually reads low, and it failed its check on films. For about 55 bulk oxide glasses at room temperature, it gave a median 0.8 of the measured value, and 0.65 to 1.1 for eight in ten. About a quarter of those were measured as diffusivities, which we multiplied by our own heat capacities. For 19 oxide and nitride films the median was 0.8 too, but that range was 0.5 to 1.6, and it predicted the changes between one laboratory's films no better than assuming none. In–Zn and In–Ga–Zn oxides read 0.45 to 0.75, and no oxide of Hf or Zr could be checked. Other temperatures are nearly unchecked, and the cold values can be much lower still, as Si₃N₄'s was at 100 K.", "numerical_tests": "In tests on three to fourteen oxide cells each, other k-points, a higher cutoff or HSE06 moved the value at 300 K by under 2%. Twice the atoms moved Al₂O₃'s by 2%, and SiO₂'s by −1 ± 8%. VASP's force constants, with our own sum, agreed within 3% in two cells.", "at_300_k_w_per_m_k": 0.598, "its_standard_error_over_the_cells": 0.01, "by_cell_at_300_k_w_per_m_k": {"1": 0.612, "2": 0.564, "3": 0.616, "4": 0.618, "5": 0.618, "6": 0.561}, "thermal_diffusivity_at_300_k_mm2_per_s": 0.281, "by_temperature_w_per_m_k": {"100 K": 0.314, "150 K": 0.421, "200 K": 0.499, "250 K": 0.556, "300 K": 0.598, "400 K": 0.654, "500 K": 0.688, "600 K": 0.709}}, "minimum_thermal_conductivity": {"method": "Cahill and Pohl's formula, for comparison, with the speeds of sound from Voigt's averages of VASP's r²SCAN+rVV10 elastic constants. For those a learned potential proposed how the ions follow a strain.", "known_error": "For about 75 oxides and nitrides, the value at 300 K was a median 1.0 times the measured one, and 0.7 to 1.6 for eight in ten. Such cells' Young's moduli average about a fifth under the measured ones, so the speeds are probably a tenth low.", "longitudinal_and_transverse_speeds_km_per_s": [4.6, 2.46], "at_300_k_w_per_m_k": 0.85, "at_high_temperature_w_per_m_k": 0.93}, "thermodynamics": {"method": "Our harmonic sums over the same r²SCAN+rVV10 modes of our DFT code, at constant volume.", "known_error": "They weren't checked against measurements. They leave out anharmonicity, expansion, the glass transition and the configurational entropy.", "heat_capacity_j_per_g_k": {"100 K": 0.148, "150 K": 0.219, "200 K": 0.275, "250 K": 0.319, "300 K": 0.353, "400 K": 0.401, "500 K": 0.431, "600 K": 0.45}, "vibrational_entropy_at_300_k_j_per_k_and_mole_of_atoms": 18.6, "zero_point_energy_mev_per_atom": 80.1}, "vibrations": {"method": "Our sums over the same harmonic r²SCAN+rVV10 modes and Allen–Feldman diffusivities of our DFT code, with the cells pooled. A participation ratio is 1 where all atoms share a mode's energy equally.", "known_error": "They weren't checked against measurements. In four cells of various glasses, VASP's wavenumbers agreed within about 5 cm⁻¹ (root mean square). So small a cell describes the lowest band poorly, and overstates a localised mode's participation ratio.", "columns": ["per cent of the modes", "their mean diffusivity in mm²/s", "per cent of the conductivity at 300 K", "their mean participation ratio at Γ", "per cent of the infrared intensity at Γ, by the Born charges of every cell"], "by_wavenumber_per_cm": {"0 to 100": [9.6, 0.508, 24.6, 0.21, 0.7], "100 to 200": [16.6, 0.31, 25.1, 0.31, 4.5], "200 to 300": [14.7, 0.249, 16.6, 0.39, 10.7], "300 to 400": [12.6, 0.237, 12.1, 0.34, 11.3], "400 to 500": [11.8, 0.227, 9.4, 0.31, 13.8], "500 to 600": [10.0, 0.22, 6.5, 0.28, 12.1], "600 to 700": [5.6, 0.189, 2.6, 0.19, 5.8], "700 to 800": [3.6, 0.103, 0.7, 0.11, 4.8], "800 to 900": [4.4, 0.085, 0.5, 0.1, 9.9], "900 to 1000": [6.2, 0.163, 1.1, 0.13, 15.2], "1000 to 1100": [4.1, 0.199, 0.7, 0.11, 9.2], "1100 to 1200": [0.7, 0.1, 0.0, 0.04, 1.8], "1200 to 1300": [0.1, 0.03, 0.0, 0.02, 0.2]}}, "dielectric_response": {"method": "Perturbation theory in r²SCAN+rVV10 by our DFT code, on a shifted 2×2×2 mesh, with the ions' part from the harmonic modes at Γ. One soft mode can dominate that part in a cell, so these are medians over every cell.", "known_error": "These weren't themselves checked against measurements. In 356 oxide cells both constants were a median 2% above those of a method in VASP, whose static constant erred by about 25% against measured oxides. That one was 1.6 to 1.8 times too high for five of nine films with much La or Zr, and only 0.4 to 0.6 of the four highest measured constants, those of Nb₂O₅, SrTa₂O₆, LaLuO₃ and a bismuth borate.", "electronic_dielectric_constant": 3.44, "static_dielectric_constant": 12.5, "mean_born_charges_e": {"Hf": 4.69, "La": 4.15, "O": -2.12, "Si": 3.38}}, "run_times": ["r²SCAN+rVV10 relaxation, perturbation theory with a field and Allen–Feldman sums in our DFT code, 6 runs (97 to 102 atoms): 443 to 934 s each on 16 vCPUs (AMD EPYC)."]}